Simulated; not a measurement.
{"formula": "YInO3", "space_group": "Pnma", "property": "quasiparticle band gap", "method": {"name": "G₀W₀ from r²SCAN, without phonons or spin–orbit coupling, but for the values that name the coupling", "program": "dft", "known_error": "In our tests on 25 oxides such as SnO₂, CaO and LaAlO₃, G₀W₀ from r²SCAN missed 12 measured band gaps by 0.4 eV on average, either way, and lay 0.3 above 13 edges of absorption."}, "notes": ["For the gap with spin–orbit coupling, each band edge is moved as the coupling moves it in r²SCAN.", "Excitons absorb light below this gap: by some tens of meV in a covalent semiconductor, by up to several tenths of an eV in an oxide, and by 1 to 4 eV where molecular ions or separate groups, such as NO₂⁻ or VO₄³⁻, hold them.", "The DFT code gives the quasiparticle levels, and our own scripts extrapolate them in plane waves and k-points and interpolate them onto a denser mesh of k-points."], "caution": "The crystal's structure or ground state is in some doubt; see the notes after the results.", "values": {"band_gap_eV": 4.74, "gap_type": "direct", "valence_top_at": "Γ", "conduction_bottom_at": "Γ", "least_direct_gap_eV": 4.74, "numerical_error_eV": 0.07, "quasiparticle_weight_at_valence_top": 0.78, "quasiparticle_weight_at_conduction_bottom": 0.83, "gap_between_the_same_states_in_r²SCAN_eV": 3.43, "gap_between_the_same_states_with_bare_exchange_eV": 11.9, "band_gap_with_spin_orbit_eV": 4.74, "least_direct_gap_with_spin_orbit_eV": 4.74}, "measured": ["Measured on YInO3 (P63cm): band gap 3.8 eV (powder, diffuse reflectance edge)."], "structure": {"cell": {"a": 5.808, "b": 8.118, "c": 5.484}, "sites": [["Y", "4c", 0.0649, 0.25, 0.477], ["In", "4a", 0, 0, 0], ["O", "4c", 0.4309, 0.25, 0.6431], ["O", "8d", 0.1914, 0.5745, 0.6873]], "relaxed_in": "r²SCAN", "starting_structure": "a calculated one from the Materials Cloud three-dimensional crystals database, as copied in the data set Massive Atomic Diversity"}, "ground_state": {"method": "r²SCAN", "program": "dft", "energy_above_hull_meV_per_atom": 44, "band_gap_eV": 3.43, "magnetic_order": "none"}, "notes_on_the_results": {"notes": ["On 32 k-points, with the screening and the empty bands cut off at 100 eV, G₀W₀'s gap is an unconverged 4.41 eV. Extrapolating the mesh, from 8 and 32 points, changes that by −0.01 eV. Extrapolating the basis, by runs with harder PAW files and cutoffs of up to 260 eV on a coarser mesh, and by a remainder that is fitted to higher cutoffs in small cells, changes it by +0.34 eV. The numerical error is about ±0.07 eV, mostly from the basis.", "Spin–orbit coupling changes r²SCAN's gap by under 0.02 eV.", "The remaining notes are on the crystal's structure and ground state.", "Another structure of this formula, a measured one (COD 4031663) in space group P6_3cm, lies 40 meV per atom below the crystal."]}, "run_times": {"this_property": ["G₀W₀@r²SCAN quasiparticle energies with their ground state, 4 runs (20 atoms): from 11 s (2 k-points, 671 bands, 100 eV screening cutoff) to 46 s (2 k-points, 1,344 bands, 165 eV screening cutoff) on 4 vCPUs (AMD EPYC), summing to 2.0 min.", "G₀W₀@r²SCAN quasiparticle energies with their ground state, 2 runs (20 atoms): 35 s (2 k-points, 2,562 bands, 260 eV screening cutoff) and 69 s (32 k-points, 671 bands, 100 eV screening cutoff) on 16 vCPUs (AMD EPYC).", "r²SCAN single point with band energies (20 atoms, 36 k-points, bands at 5 k-points): 9 s on 4 vCPUs (AMD EPYC).", "r²SCAN+SOC single point with band energies (20 atoms, 36 k-points, with a search for the band edges over many further k-points): 16 s on 16 vCPUs (AMD EPYC).", "Together these used 40 vCPU-minutes."]}}